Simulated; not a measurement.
{"formula": "Si0.969C0.031", "space_group": "Fd-3m", "property": "random alloy", "of": {"alloy": "Si1-xCx", "x": 0.031}, "method": {"name": "r²SCAN on a special quasirandom cell of 130 atoms, at 0 K and without the entropy of mixing; the gap is HSE06's without spin–orbit coupling, self-consistent on one k-point, plus what a dense mesh adds in the end members, and with degenerate band edges averaged", "program": "The DFT code, and icet 4.0 for the arrangement", "known_error": "In our tests on 14 alloys of tetrahedral semiconductors, the gap (with spin–orbit coupling, where that was calculated) was on average 0.2 eV narrower than the measured one (mostly at low temperature)."}, "notes": ["A point with no name holds a band edge of an end member, and in the alloy may lie on a valley's slope.", "In our tests two codes' mixing energies differed by up to 1.3 meV per atom, which here would be 0.04 eV in the interaction parameter.", "The cell holds only 4 C atoms, so it is a rough stand-in for a random alloy, above all for the bowing.", "The distances are means over each shared site's 4 nearest atoms.", "The formation energy is relative to diamond Si and graphite.", "Our list of phases has no other structure of this formula, so none was compared.", "Coordinates of k are in the reciprocal axes of the conventional cell."], "values": {"band_gap_eV": 1.12, "band_gap_with_spin_orbit_eV": 1.11, "gap_type": "indirect", "valence_top_at": "Γ", "conduction_bottom_at": "near k = (0.86, 0, 0)", "gaps_to_the_conduction_edge_at_other_points_eV": {"near k = (0.72, 0, 0)": 1.19}, "bowing_at_this_x_eV": 5.26, "end_members_gaps_in_this_structure_eV": {"Si": 1.14, "C": 5.3}, "mixing_energy_meV_per_atom": 38.2, "interaction_parameter_eV_per_shared_site": 1.282, "formation_energy_eV_per_atom": 0.042, "density_g_per_cm3": 2.36, "volume_Å3_per_atom": 19.4, "volume_above_vegards_law_percent": -0.7, "mean_nearest_neighbour_distances_Å": {"Si–Si": 2.35, "Si–C": 2.01}}, "structure": {"origin_choice": 2, "cell": {"a": 5.374}, "sites": [[{"Si": 0.969, "C": 0.031}, "8a", 0.125, 0.125, 0.125]], "relaxed_in": "r²SCAN", "starting_structure": "one between the relaxed Si and C, both begun in the structure of Si, which is a measured one from the Crystallography Open Database"}, "ground_state": {"method": "r²SCAN", "program": "dft", "energy_above_hull_meV_per_atom": 60}, "notes_on_the_results": {"notes": ["The bowing is of the gap from Γ to near k = (0.86, 0, 0), which is 1.14 eV in Si and 5.42 in C.", "Among measured and predicted phases the hull is of Si in its lowest form and SiC (P6_3mc), and lies 22 meV per atom below the end members in this structure, from which the mixing energy is taken.", "The structure is the supercell's average, in Si's symmetry, and the atoms lie up to 0.43 Å from its sites. A learned potential took the relaxation's first steps, and DFT finished it."]}, "run_times": {"this_property": ["r²SCAN single point, 6 runs (2 atoms): from 1 s (6×6×6 k-mesh, spin-polarised) to 3 s (520 k-points) on 4 vCPUs, summing to 11 s.", "r²SCAN relaxation, 2 runs (2 atoms): 2 s (432 k-points, 3 steps) and 3 s (9×9×9 k-mesh, 4 steps) on 4 vCPUs (Intel Xeon).", "r²SCAN relaxation (130 atoms, 2×2×2 k-mesh, 5 steps): 9.4 min on 16 vCPUs (Intel Xeon).", "r²SCAN single point with band energies, 6 runs (2 atoms): from 1 s (8×8×8 k-mesh, bands at 109 k-points) to 2 s (65 k-points, bands at 4 k-points) on 4 vCPUs, summing to 8 s.", "r²SCAN single point with band energies (130 atoms, 1 k-point, bands at 7 k-points): 3.4 min on 16 vCPUs (Intel Xeon).", "The learned potential PET-MAD, first guess at the structure, which DFT may not use (2 atoms): 10 s on 4 vCPUs (Intel Xeon).", "The learned potential PET-MAD, relaxations of the shaken end members, with the choice of their supercell (130 atoms): 41 s on 4 vCPUs (Intel Xeon).", "HSE06 single point with band energies, 4 runs (2 atoms, bands at 4 k-points): from 3 s to 23 s (both of those: 65 k-points) on 16 vCPUs, summing to 36 s.", "icet and the learned potential PET-MAD, search for a special quasirandom structure, and its relaxation to start DFT from (130 atoms): 50 s on 4 vCPUs (Intel Xeon).", "r²SCAN+SOC single point with band energies, 2 runs (2 atoms, 65 k-points, bands at 4 k-points): 3 to 6 s each on 4 vCPUs (AMD EPYC).", "HSE06 single point with unfolded bands (130 atoms, 1 k-point, bands at 3 k-points): 25 min on 16 vCPUs (Intel Xeon).", "Together these used 10 vCPU-hours.", "Its runs, timed or not, include those on its pure end members."]}}